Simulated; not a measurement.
{"formula": "Sr5Co2N4", "space_group": "P4/ncc", "property": "surface energy and band edges", "of": {"face": "(1 0 0)", "termination": "half a plane of Sr, with SrN at 0.98 Å beneath it as cut"}, "method": {"name": "r²SCAN on a slab, with HSE06 for the band edges that are marked so", "program": "dft", "known_error": "Magnets with a gap are untested, and on ten faces of other crystals ionisation energies were on average 0.8 eV too low in r²SCAN and 0.4 eV off in HSE06, and up to 1.7 and 1.1 too low."}, "notes": ["The slab was started in the crystal's magnetic order, and no other was tried at the face.", "The band edges are the crystal's own, and leave out the face's states in the gap.", "The moments are sizes, for each element's outermost atoms, however deep those lie. Each is within a sphere whose radius is about 0.4 of its atom's shortest bond, so a change in that bond at the face changes the value by that alone.", "The cut leaves half of one plane on each side, and a face that ends in a whole plane can have very different values.", "The cut breaks 11.2 Sr–N (2.56 to 2.83 Å) bonds per nm², for the two new faces together.", "The slab's atoms weren't shaken in DFT, so any distortion that orders the orbitals at the face may have been missed. In our tests with a U on six faces whose ions have a choice of orbitals, shaking lowered two surface energies, by 12 and 23%.", "The slab is bare and stoichiometric. A learned potential (PET-OMat) chose its cut and starting positions, from which r²SCAN relaxed it, with its middle held. A reconstruction may have been missed.", "The remaining notes are on the crystal's structure and ground state.", "r²SCAN can choose the wrong magnetic order, or give one to a crystal that really has none."], "caution": "Some of these results are doubtful; see the notes after them.", "structure": {"origin_choice": 2, "cell": {"a": 8.659, "c": 12.354}, "sites": [["Sr", "4c", 0.25, 0.25, 0.1542], ["Sr", "16g", 0.0765, 0.6324, 0.0987], ["Co", "8f", 0.0908, 0.9092, 0.25], ["N", "16g", 0.0479, 0.6415, 0.8873]], "relaxed_in": "r²SCAN", "starting_structure": "a measured one from the Crystallography Open Database", "slab": {"atoms": 132, "thickness_A": 26.0, "surface_cell": {"a": 8.66, "b": 12.35, "gamma": 90.0}}}, "values": {"surface_energy_J_per_m2": 0.65, "ionisation_energy_eV": 2.78, "electron_affinity_eV": 2.25, "ionisation_energy_hse06_eV": 3.52, "electron_affinity_hse06_eV": 2.14, "gap_at_face_eV": 0.42, "filled_surface_states_above_valence_top_eV": 0.12, "tensile_surface_stress_averaged_over_directions_N_per_m": 0.3, "outer_atoms_move_out_from_slab_middle_A": {"Sr": -0.29}, "moment_within_spheres_of_topmost_atoms_μB": {"Co": {"least": 1.59, "greatest": 2.04}}, "their_moment_within_spheres_in_the_crystal_μB": {"Co": 1.6}}, "ground_state": {"method": "r²SCAN", "program": "dft", "energy_above_hull_meV_per_atom": 0, "magnetic_order": "antiferromagnetic"}, "notes_on_the_results": {"notes": ["Another cut of this face, which the learned potential puts about as low or lower, wasn't calculated to the end or failed a check.", "The remaining notes are on the crystal's structure and ground state.", "Without a U, the gap in r²SCAN of a compound with moments on an open d shell can be several times too narrow."]}, "run_times": {"this_property": ["The learned potential PET-OMat, first guess at the structure, which DFT may not use (44 atoms): 8 s on 4 vCPUs (AMD EPYC).", "The learned potential PET-OMat, screening and relaxations of candidate slabs, 4 runs: from 81 s (at most 96 atoms, 1 face) to 11 min (at most 200 atoms, 9 faces) on 16 vCPUs, summing to 21 min.", "r²SCAN relaxation in a fixed cell, 8 runs (spin-polarised, cell with vacuum): from 51 s (44 atoms, 9 k-points, 6 steps) to 8.3 min (132 atoms, 4 k-points, 5 steps) on 16 vCPUs (AMD EPYC), summing to 41 min.", "r²SCAN relaxation in a fixed cell (132 atoms, 15 k-points, spin-polarised, cell with vacuum, 4 steps): 10 min on 32 vCPUs (Intel Xeon).", "r²SCAN single point, 19 runs (spin-polarised): from 19 s (44 atoms, 4 k-points, cell with vacuum) to 26 min (132 atoms, 25 k-points, cell with vacuum) on 16 vCPUs, summing to 2.4 h.", "r²SCAN single point (132 atoms, 35 k-points, spin-polarised, cell with vacuum): 13 min on 32 vCPUs (AMD EPYC).", "r²SCAN single point with band energies, 5 runs (spin-polarised): from 15 s (44 atoms, 8 k-points, bands at 1 k-point) to 22 min (132 atoms, 12 k-points, bands at 17 k-points, cell with vacuum) on 16 vCPUs (AMD EPYC), summing to 46 min.", "r²SCAN single point with band energies (132 atoms, 35 k-points, bands at 14 k-points, spin-polarised, cell with vacuum): 18 min on 32 vCPUs (Intel Xeon).", "HSE06 single point with band energies (44 atoms, 8 k-points, bands at 2 k-points, spin-polarised): 3.3 min on 32 vCPUs (Intel Xeon).", "HSE06 single point (44 atoms, 4 k-points, spin-polarised, cell with vacuum): 3.5 min on 16 vCPUs (AMD EPYC).", "HSE06 single point, 3 runs (88 atoms, spin-polarised, cell with vacuum): from 15 min to 60 min (both of those: 4 k-points) on 32 vCPUs (Intel Xeon), summing to 2.0 h.", "Together these used 157 vCPU-hours.", "These runs were for 5 cuts of its faces together."]}}